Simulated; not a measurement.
{"material": "amorphous Si₇₇Y₂₃ oxynitride with 37% N", "family": "silicate, aluminate and oxynitride glasses", "design": {"Al": 0, "Mg": 0, "Sr": 0, "La": 0, "Y": 23, "Sc": 0, "Ta": 0, "Ti": 0, "nitrogen": 37}, "nominal_atomic_percent": {"Si": 29.72, "Y": 8.88, "O": 38.68, "N": 22.72}, "method": "A learned potential (a NEP fitted to r²SCAN) cooled 16 melts of about 400 atoms from 4127 K at 7 K/ps in LAMMPS. Anions were kept from pairing in the melts, and any percentage of N in the name is of the anions. The densities and neighbours are the potential's, at 300 K, over the 16 that stayed amorphous. The mean coordination counts the anions around a cation, which lie within 2.1 Å of Si and 3 Å of Y, or 0.1 Å more for nitrogen. The neighbours are counted in the same way. The rest are means over small cells, which the potential quenched faster. r²SCAN in the DFT code relaxed the atoms without spin, in a cell whose volume the potential had set, and HSE06 was run on the result. A gap lies between a cell's highest filled and lowest empty levels at Γ, so tail and defect states count. The formation energy is from the elements' crystals and O₂ and N₂ molecules, with no correction. The quench is many orders of magnitude faster than any real melt's, and the glass has no hydrogen or pores, so a deposited film may be denser or lighter. This composition may crystallise, unmix or lose nitrogen when it is really melted.", "check_against_measurements": {"summary": "This method's density was compared with 56 measurements on bulk silicate, aluminate and oxynitride glasses, of which 23 were new after the potential's last refit. It was 4% low on average and 11% low at worst, in the only glass with Ta, and a change between two glasses was off by 3.7% (root mean square). Only one glass had Ti, and every one with nitrogen also had Mg, Sr, Sc, Y or La. The number density is the same quantity over the known mean mass, so it has the same errors. No deposited film was compared, and nor was any gap, formation energy or coordination number.", "properties": {"density": {"bar": "met", "least_change_taken_as_resolved": "8%"}, "number density": {"bar": "met", "least_change_taken_as_resolved": "8%"}}}, "density_g_per_cm3": {"mean": 3.283, "standard_error": 0.01}, "atoms_per_nm3": {"mean": 77.202, "standard_error": 0.215}, "mean_coordination": {"mean": 4.551, "standard_error": 0.007}, "formation_energy_ev_per_atom": {"mean": -2.35, "standard_error": 0.013}, "r2scan_gap_ev": {"mean": 3.513, "standard_error": 0.078}, "hse06_gap_ev": {"mean": 4.439, "standard_error": 0.079}, "each_glass_density_g_per_cm3": [3.253, 3.376, 3.268, 3.348, 3.324, 3.232, 3.255, 3.31, 3.279, 3.285, 3.243, 3.241, 3.296, 3.29, 3.275, 3.245], "neighbours": {"Si": {"O": {"number": 2.097, "distance_angstrom": 1.651}, "N": {"number": 1.902, "distance_angstrom": 1.728}}, "Y": {"O": {"number": 4.358, "distance_angstrom": 2.383}, "N": {"number": 2.046, "distance_angstrom": 2.494}}}, "small_cells": {"asked": 6, "relaxed": 6, "with_hse06": 6, "whose_relaxation_ended_early": 0, "with_crystalline_order": 0}, "run_times": ["a learned potential's quench at 7 K/ps in LAMMPS, 4 melts to a run, 4 runs (399 atoms): 5,971 to 6,051 s each on 4 vCPUs (AMD EPYC).", "a learned potential's quench of 6 small cells in LAMMPS (83 atoms): 308 s on 4 vCPUs (AMD EPYC).", "r²SCAN relaxation, 6 runs (80 to 83 atoms): 28 to 69 s each on 16 vCPUs (AMD EPYC, Intel Xeon).", "r²SCAN single point, 6 runs (80 to 83 atoms): 8 to 12 s each on 16 vCPUs (AMD EPYC).", "HSE06 single point, 6 runs (80 to 83 atoms): 16 to 21 s each on 16 vCPUs (AMD EPYC)."]}